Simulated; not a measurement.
{"title": "On fluorinated rutile SnO₂(110), with 9.3 F per nm², one Sn atom takes 1 I in exchange for the surface's halide", "sort": "ligand exchange", "process": "A model of a step in thermal atomic layer etching. Materials and reagents are varied systematically, so this pair needn't be a known or workable etch.", "surface": "fluorinated rutile SnO₂(110), with 9.3 F per nm². The reacting atom is one of the top Sn atoms, chosen for its bonds to F. It starts with 5 O and 1 F as neighbours, of which 1 F is terminal.", "notation": "Each energy is that of its equation's right side less the left, so it's negative where energy is released. What isn't in square brackets is a gas.", "series": [{"series": "On fluorides and fluorinated surfaces, a metal atom takes 1 I in exchange for the surface's halide", "what_changes": "the surface", "here": "fluorinated rutile SnO₂(110), with 9.3 F per nm²"}, {"series": "On fluorinated rutile SnO₂(110), with 9.3 F per nm², one Sn atom takes 1 of an anionic ligand in exchange for the surface's halide", "what_changes": "the ligand", "here": "I"}, {"series": "On fluorinated rutile SnO₂(110), with 9.3 F per nm², one Sn atom takes one I after another", "what_changes": "their number", "here": 1}], "method": {"slab": "The slab was cut from the bulk crystal, with 4 trilayers, of which the lowest 2 are held. Some of the top layer's O were each exchanged for two F, at places that were sought with the learned potential PET-MAD and ranked in r²SCAN+rVV10. Its back has the same ending, which is held too. For this record DFT relaxed all but the 78 held atoms of the slab's 156 (Sn₄₈O₈₄F₂₄), in a periodic cell of 11.71 by 11.71 Å at 70° (1.29 nm²) that is 35 Å high.", "dft": "Plane-wave PAW DFT in our DFT code, with a cutoff of 570 eV (around which the plane waves fade out), the Γ point alone, Gaussian smearing of 0.02 eV and a dipole correction. Each gas is one molecule in a box, at the same cutoff. Structures were converged on r²SCAN+rVV10's own forces, to 0.03 eV/Å unless a doubt says otherwise, by our optimiser, in which a learned potential only chooses the next point. Each energy is then a single point with a search for lower electronic states, magnetic ones included. The values in HSE06-D3(BJ), rev-vdW-DF2, RPBE and ωB97M-V are such single points on r²SCAN+rVV10's structures, and not those methods' own minima or saddles. RPBE has no dispersion term, so can put a state that dispersion binds, as it does a large adsorbed molecule, far too high.", "search": "Each changed surface was searched with the potential PET-MAD-S 1.6, learned from r²SCAN without spin, with D3(BJ) added, in 144 to 768 relaxations from random starts, short hot dynamics, ligands placed anew and hops of anions. Only forms in which every ligand is whole and bonded to the reacting atom, and no other metal atom has moved by over 1.6 Å, were counted. Those counts include a deeper search, from new starts and with more moves of anions, for the surface without its Sn atom and 4 F. The vacancy was also searched without the limit on moves, which gained 0.1 eV at most. Molecules' shapes and spins were searched with the learned potential OrbMol-v2. DFT relaxed the lowest one or few of each, and its own lowest is given. A lower form may exist."}, "known_errors": ["This sort missed our check against the temperatures at which chlorosilanes and TiCl₄ begin to etch fluoride powders, which tests only an order. Over 17 cases, the energy of an atom's whole removal from one flat face in r²SCAN+rVV10 put 28 of 38 like pairs (74%) in the measured order, where the mark was 75% and chance gives 50%. Those cases rest on seven slabs, and no other ligand or sort of surface was tested.", "A search with twice the effort and another seed led DFT to a form of one of the changed surfaces over 0.1 eV lower in 11 of 46 repeated cases (by up to 1.33 eV). Those repeats were made without any deeper search. On halides, slabs with 1.5 to 2.1 times the atoms changed 12 cases' energies by 0.076 eV on average (2.1% of their mean size), and by at most 0.22. VASP, on the same structures and where it found the same total moments, changed 26 cases' energies by 0.035 eV on average (1.3% of their mean size), and by at most 0.18. A finer k-mesh changed 24 cases' energies by 0.007 eV on average (0.2% of their mean size), and by at most 0.08.", "With two or more ligands on the atom, one search alone can miss a far lower form. ", "Molecules and crystals passed our check of the changes between like cases, against measured or tabulated enthalpies, which include the vibrations that these energies lack. r²SCAN+rVV10's mean errors, with their shares of the enthalpies' mean size, were 0.17 eV (5%) for 19 sublimations of halides, 0.10 eV (9%) for 13 gaseous dimers and adducts, 0.31 eV (33%) for 9 gas reactions that each exchange two to four F for Cl (half of it from InF₃ alone) and 0.33 eV (35%) for 4 reactions that form gaseous acetylacetonates. In the first two groups its values mostly lie above the enthalpies. On r²SCAN+rVV10's structures the four shares were 4, 8, 50 and 52% in HSE06-D3(BJ); 11, 10, 39 and 46% in rev-vdW-DF2; 43, 42, 41 and 53% in RPBE; 4, 5, 35 and 24% in ωB97M-V.", "Energies are electronic ones, extrapolated to no smearing, with no zero-point, thermal or entropy terms and no spin–orbit coupling. They hold for this slab and coverage, and the slab's size wasn't varied for this case.", "These are differences between minima. No barrier was calculated, nor any decomposition of the ligands, and each gas is the one written molecule, though some would condense or form larger ones."], "doubts": ["Binding on this face changes with the number of layers. On the bare slab, split water is bound about 0.1 eV (6%) more weakly than with five or six."], "values": [{"quantity": "energy to take up the last ligand from its acid", "definition": "[the starting surface] + HI → [the surface with 1 I on its Sn atom and 1 F fewer] + HF", "eV": {"r²SCAN+rVV10": -0.44, "HSE06-D3(BJ)": -0.72, "rev-vdW-DF2": -0.51, "RPBE": -0.22}, "agreement": "The 3 methods with dispersion agree on the sign, and span 0.28 eV, or 64% of r²SCAN+rVV10's value. RPBE, without dispersion, has the same sign as r²SCAN+rVV10."}, {"quantity": "energy for the atom to leave with its ligands", "definition": "[the surface with 1 I on its Sn atom and 1 F fewer] → [the surface without its Sn atom and 4 F] + SnF₃I", "eV": {"r²SCAN+rVV10": 5.64, "HSE06-D3(BJ)": 5.59, "rev-vdW-DF2": 4.44, "RPBE": 2.16}, "agreement": "The 3 methods with dispersion agree on the sign, and span 1.20 eV, or 21% of r²SCAN+rVV10's value. RPBE, without dispersion, has the same sign as r²SCAN+rVV10."}, {"quantity": "energy for the atom to leave as its plain halide", "definition": "[the starting surface] → [the surface without its Sn atom and 4 F] + SnF₄", "eV": {"r²SCAN+rVV10": 5.96, "HSE06-D3(BJ)": 5.73, "rev-vdW-DF2": 4.69, "RPBE": 2.67, "ωB97M-V": 5.98}, "agreement": "The 4 methods with dispersion agree on the sign, and span 1.29 eV, or 22% of r²SCAN+rVV10's value. RPBE, without dispersion, has the same sign as r²SCAN+rVV10."}, {"quantity": "energy of the whole removal from this site", "definition": "[the starting surface] + HI → [the surface without its Sn atom and 4 F] + SnF₃I + HF", "eV": {"r²SCAN+rVV10": 5.21, "HSE06-D3(BJ)": 4.88, "rev-vdW-DF2": 3.93, "RPBE": 1.94, "ωB97M-V": 5.22}, "agreement": "The 4 methods with dispersion agree on the sign, and span 1.29 eV, or 25% of r²SCAN+rVV10's value. RPBE, without dispersion, has the same sign as r²SCAN+rVV10."}, {"quantity": "energy to take up the last ligand from another reagent", "definition": "[the starting surface] + SiI₄ → [the surface with 1 I on its Sn atom and 1 F fewer] + SiFI₃", "eV": {"r²SCAN+rVV10": -1.01, "HSE06-D3(BJ)": -1.09, "rev-vdW-DF2": -1.01, "RPBE": -0.71}, "agreement": "The 3 methods with dispersion agree on the sign, and span 0.08 eV, or 8% of r²SCAN+rVV10's value. RPBE, without dispersion, has the same sign as r²SCAN+rVV10."}, {"quantity": "energy of the whole removal from this site by that reagent", "definition": "[the starting surface] + SiI₄ → [the surface without its Sn atom and 4 F] + SnF₃I + SiFI₃", "eV": {"r²SCAN+rVV10": 4.63, "HSE06-D3(BJ)": 4.5, "rev-vdW-DF2": 3.43, "RPBE": 1.45, "ωB97M-V": 4.65}, "agreement": "The 4 methods with dispersion agree on the sign, and span 1.22 eV, or 26% of r²SCAN+rVV10's value. RPBE, without dispersion, has the same sign as r²SCAN+rVV10."}], "states": {"about": "All of these are r²SCAN+rVV10's, unless a key names another method. An atom's number is its place in the cell, and a bonded neighbour is any atom within about 1.3 times the sum of the covalent radii. A slab's gap and edges are those of the whole thin slab at its k-points, surface states and underside included, so they aren't the material's own. Where a molecule has no bound empty level, its LUMO is a state of its box. The dipole is the whole cell's, and is positive where its positive end is on top. Numbers differ from state to state. Positions are those of the reacting atom, its ligands and their bonded neighbours, or of the atoms around a vacancy, with the vacuum along +z.", "each": [{"state": "the starting surface", "formula": "Sn₄₈O₈₄F₂₄", "bonded_neighbours_Å": {"Sn139": "F151 1.90, O109 2.09, O123 2.09, O131 2.09, O127 2.09, O121 2.09"}, "bonds_that_tie_it_to_the_surface_Å": {"Sn139": [2.09, 2.09, 2.09, 2.09, 2.09]}, "bader_charges_e": {"Sn139": 2.65}, "gap_eV": {"r²SCAN+rVV10": 2.17, "HSE06-D3(BJ)": 3.29}, "band_edges_from_the_vacuum_eV": {"r²SCAN+rVV10": {"highest_filled": -9.93, "lowest_empty": -7.76}, "HSE06-D3(BJ)": {"highest_filled": -10.93, "lowest_empty": -7.64}}, "dipole_e_Å": -0.01, "positions_Å": "O109 7.16 0.92 16.07; O121 9.24 0.74 18.04; O123 6.62 -1.09 18.04; O127 5.08 1.10 18.04; O131 7.70 2.94 18.04; Sn139 7.16 0.92 18.15; F151 7.16 0.92 20.05"}, {"state": "the surface with 1 I on its Sn atom and 1 F fewer", "formula": "Sn₄₈O₈₄IF₂₃", "bonded_neighbours_Å": {"Sn139": "O131 2.11, O121 2.11, O123 2.11, O127 2.11, O109 2.14, I156 2.68"}, "bonds_that_tie_it_to_the_surface_Å": {"Sn139": [2.11, 2.11, 2.11, 2.11, 2.14]}, "ligands'_bonds_to_metal_atoms_Å": ["I: I156–Sn139 2.68"], "rise_from_its_starting_place_Å": 0.09, "bader_charges_e": {"Sn139": 2.31, "I156": -0.26}, "gap_eV": {"r²SCAN+rVV10": 0.23, "HSE06-D3(BJ)": 0.87}, "band_edges_from_the_vacuum_eV": {"r²SCAN+rVV10": {"highest_filled": -7.56, "lowest_empty": -7.33}, "HSE06-D3(BJ)": {"highest_filled": -8.06, "lowest_empty": -7.19}}, "dipole_e_Å": 0.3, "positions_Å": "O109 7.16 0.92 16.11; O121 9.26 0.74 18.04; O123 6.61 -1.11 18.04; O127 5.07 1.10 18.04; O131 7.71 2.95 18.04; Sn139 7.16 0.92 18.24; I156 7.16 0.92 20.92"}, {"state": "HI", "formula": "HI", "bonded_neighbours_Å": {"H1": "I2 1.61"}, "bader_charges_e": {"H1": -0.06, "I2": 0.06}}, {"state": "HF", "formula": "HF", "bonded_neighbours_Å": {"H1": "F2 0.92"}, "bader_charges_e": {"H1": 0.72, "F2": -0.72}}, {"state": "the surface without its Sn atom and 4 F", "formula": "Sn₄₇O₈₄F₂₀", "other_starts_relaxed_by_dft_lie_higher_by_eV": [0.21, 0.46], "bonded_neighbours_Å": {"O109": "Sn85 1.97, Sn90 1.98", "O121": "Sn135 1.94, Sn143 1.95", "O131": "Sn136 1.94, Sn143 1.95", "O123": "Sn139 1.95, Sn133 1.95", "O127": "Sn139 1.95, Sn134 1.95", "Sn139": "O123 1.95, O127 1.95, O110 2.01, O126 2.16, O129 2.16", "Sn143": "O131 1.95, O121 1.95, O111 2.01, O122 2.11, O132 2.11", "Sn133": "O123 1.95, O128 2.04, O117 2.05, O115 2.06, F144 2.09, F149 2.15"}, "gap_eV": {"r²SCAN+rVV10": 1.68, "HSE06-D3(BJ)": 2.74}, "dipole_e_Å": 1.01, "positions_Å": "O109 7.17 0.92 16.01; O121 9.44 0.78 18.42; O123 6.51 -1.29 18.44; O127 4.86 1.07 18.44; O131 7.81 3.11 18.42; Sn133 7.75 -2.73 18.02; Sn139 4.66 -0.83 18.03; Sn143 9.67 2.67 18.02"}, {"state": "SnF₃I", "formula": "SnIF₃", "bonded_neighbours_Å": {"Sn1": "F2 1.89, F4 1.89, F3 1.89, I5 2.61"}, "bader_charges_e": {"Sn1": 2.33, "F2": -0.69, "F3": -0.69, "F4": -0.69, "I5": -0.25}, "homo_lumo_gap_eV": {"r²SCAN+rVV10": 4.03, "HSE06-D3(BJ)": 4.8}, "positions_Å": "Sn1 7.97 8.18 7.78; F2 6.52 8.49 6.61; F3 8.25 9.82 8.68; F4 9.48 7.97 6.65; I5 7.60 6.16 9.40"}, {"state": "SnF₄", "formula": "SnF₄", "bonded_neighbours_Å": {"Sn1": "F5 1.88, F4 1.88, F2 1.88, F3 1.88"}, "bader_charges_e": {"Sn1": 2.72, "F5": -0.68}}, {"state": "SiI₄", "formula": "SiI₄", "bonded_neighbours_Å": {"Si1": "I5 2.44, I3 2.44, I2 2.44, I4 2.44"}, "bader_charges_e": {"Si1": 2.04, "I5": -0.51}}, {"state": "SiFI₃", "formula": "SiI₃F", "bonded_neighbours_Å": {"Si1": "F2 1.58, I5 2.42, I3 2.42, I4 2.42"}, "bader_charges_e": {"Si1": 2.5, "F2": -0.87, "I5": -0.54}}]}, "run_times": ["r²SCAN+rVV10 relaxation in our DFT code, with the learned potential PET-MAD choosing the steps, 7 runs (151 to 156 atoms): 72 to 251 s each on 16 vCPUs (AMD EPYC, Intel Xeon).", "r²SCAN+rVV10 single point in our DFT code, with a search for lower electronic states, 7 runs (151 to 156 atoms): 98 to 243 s each on 16 vCPUs (AMD EPYC, Intel Xeon).", "search for low forms with the learned potential PET-MAD and D3(BJ), 5 runs (151 to 156 atoms): 1,176 to 5,797 s each on 16 vCPUs (AMD EPYC, Intel Xeon).", "search for low forms with the learned potential PET-MAD and D3(BJ) (156 atoms): 2,001 s on 32 vCPUs (Intel Xeon).", "rev-vdW-DF2 single point in our DFT code, with a search for lower electronic states, 4 runs (151 to 156 atoms): 67 to 567 s each on 16 vCPUs (AMD EPYC, AMD EPYC 9755, Intel Xeon).", "RPBE single point in our DFT code, with a search for lower electronic states, 4 runs (151 to 156 atoms): 55 to 205 s each on 16 vCPUs (AMD EPYC, Intel Xeon).", "HSE06-D3(BJ) single point in our DFT code, with a search for lower electronic states (156 atoms): 15 s on one H200.", "ωB97M-V single point in our DFT code, with a search for lower electronic states (156 atoms): 35 s on one H200.", "HSE06-D3(BJ) single point in our DFT code, with a search for lower electronic states (156 atoms): 21 s on one H100.", "search for a molecule's low forms with the learned potential OrbMol-v2, 6 runs (2 to 5 atoms): 9 to 16 s each on 8 vCPUs (AMD EPYC).", "r²SCAN+rVV10 relaxation of a molecule in our DFT code, with the learned potential OrbMol-v2 choosing the steps, 6 runs (2 to 5 atoms): 12 to 45 s each on 16 vCPUs (AMD EPYC, Intel Xeon).", "r²SCAN+rVV10 single point of a molecule in our DFT code, with a search for lower electronic states, 6 runs (2 to 5 atoms): 32 to 56 s each on 8 vCPUs (AMD EPYC, AMD EPYC 9755).", "rev-vdW-DF2 single point of a molecule in our DFT code, with a search for lower electronic states, 6 runs (2 to 5 atoms): 18 to 49 s each on 8 vCPUs (AMD EPYC, Intel Xeon).", "RPBE single point of a molecule in our DFT code, with a search for lower electronic states, 6 runs (2 to 5 atoms): 9 to 27 s each on 8 vCPUs (AMD EPYC, Intel Xeon).", "HSE06-D3(BJ) single point of a molecule in our DFT code, with a search for lower electronic states, 2 runs (2 atoms): 19 to 23 s each on 8 vCPUs (AMD EPYC).", "ωB97M-V single point of a molecule in our DFT code, with a search for lower electronic states, 2 runs (2 atoms): 66 to 90 s each on 8 vCPUs (AMD EPYC).", "HSE06-D3(BJ) single point in our DFT code, with a search for lower electronic states, 2 runs (151 atoms): 732 to 964 s each on 16 vCPUs (AMD EPYC, Intel Xeon).", "ωB97M-V single point in our DFT code, with a search for lower electronic states, 2 runs (151 atoms): 1,204 to 1,850 s each on 16 vCPUs (AMD EPYC, Intel Xeon).", "HSE06-D3(BJ) single point of a molecule in our DFT code, with a search for lower electronic states (5 atoms): 15 s on one H100.", "ωB97M-V single point of a molecule in our DFT code, with a search for lower electronic states (5 atoms): 13 s on one H100.", "HSE06-D3(BJ) single point of a molecule in our DFT code, with a search for lower electronic states, 3 runs (5 atoms): 10 to 17 s each on one H200.", "ωB97M-V single point of a molecule in our DFT code, with a search for lower electronic states, 3 runs (5 atoms): 13 to 20 s each on one H200."]}